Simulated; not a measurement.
{"formula": "YbNi2B2C", "space_group": "I4/mmm", "property": "surface energy and work function", "of": {"face": "(1 0 1)", "terminations": ["Ni, with B at 0.35 Å beneath it as cut", "Yb, with Ni at 0.83 Å beneath it as cut"]}, "method": {"name": "r²SCAN on a slab", "program": "dft", "known_error": "In our r²SCAN tests, work functions were 0.2 eV too low on average and up to 0.7 (37 faces of 16 crystals), and five elements' mean surface energies within 21% of measurement; compounds' are untested."}, "notes": ["The slab has no spin, so any moment that Ni would take up at the face is left out.", "The surface stress is rough: in our test on one face of a metal, it went from 0.8 to 1.9 N/m with the mesh and the thickness.", "The slab's two sides differ, so its energy and stress are their means, and any pair of numbers is in the order of the terminations.", "The slab is bare and stoichiometric. A learned potential (PET-OMat) chose its cut and starting positions, from which r²SCAN relaxed it, with its middle held. A reconstruction may have been missed, and no other thickness was tried.", "The values leave out spin–orbit coupling.", "The remaining notes are on the crystal's structure and ground state.", "r²SCAN binds trivalent Yb too weakly, by about 0.6 eV for each Yb atom beyond its usual error, and divalent YbCl₂ by 0.4, in our tests against measurement. It also puts Yb's filled 4f levels too high, which narrows the gap of a compound of divalent Yb or closes it."], "caution": "The crystal's structure or ground state is in some doubt; see the notes after the results.", "structure": {"cell": {"a": 3.496, "c": 10.352}, "sites": [["Yb", "2a", 0, 0, 0], ["Ni", "4d", 0, 0.5, 0.25], ["B", "4e", 0, 0, 0.357], ["C", "2b", 0, 0, 0.5]], "relaxed_in": "r²SCAN", "starting_structure": "a calculated one from the Materials Project", "slab": {"atoms": 30, "thickness_A": 16.6, "surface_cell": {"a": 3.5, "b": 5.74, "gamma": 107.7}}}, "values": {"mean_surface_energy_J_per_m2": 2.33, "work_function_eV": [4.85, 2.45], "mean_tensile_surface_stress_averaged_over_directions_N_per_m": 0.6, "outer_atoms_move_out_from_slab_middle_A": [{"Ni": -0.23}, {"Yb": -0.13}]}, "ground_state": {"method": "r²SCAN", "program": "dft", "energy_above_hull_meV_per_atom": 0, "magnetic_order": "none"}, "notes_on_the_results": {"notes": ["The cut breaks 20.9 Yb–Ni (3.12 Å), 10.5 Ni–B (2.07 Å), 10.5 Ni–Ni (2.47 Å), 10.5 Yb–C (2.47 Å) and 5.2 Yb–Yb (3.50 Å) bonds per nm², besides 20.9 Yb–B (2.88 Å) contacts, for the two new faces together.", "Another cut of this face gives 2.14 J/m².", "The remaining notes are on the crystal's structure and ground state.", "Spin–orbit coupling takes the ground state's density of states at the Fermi level from 0.45 to 0.76 per eV per atom. So large a change may come from a sharp peak, and is then unreliable."]}, "run_times": {"this_property": ["The learned potential PET-OMat, first guess at the structure, which DFT may not use (6 atoms): 8 s on 4 vCPUs (AMD EPYC).", "The learned potential PET-OMat, screening and relaxations of candidate slabs, 3 runs (at most 112 atoms): from 49 s (1 face) to 5.4 min (12 faces) on 16 vCPUs (AMD EPYC), summing to 7.4 min.", "r²SCAN relaxation in a fixed cell, 4 runs (cell with vacuum): from 18 s (18 atoms, 121 k-points, 5 steps) to 2.0 min (60 atoms, 42 k-points, 5 steps) on 16 vCPUs (AMD EPYC), summing to 4.3 min.", "r²SCAN single point, 5 runs: from 20 s (18 atoms, 256 k-points, cell with vacuum) to 2.3 min (60 atoms, 80 k-points, cell with vacuum) on 16 vCPUs (AMD EPYC), summing to 5.5 min.", "r²SCAN single point, 3 runs (6 atoms): from 39 s (3,328 k-points) to 75 s (3,300 k-points) on 4 vCPUs (AMD EPYC), summing to 3.0 min.", "Together these used 4.8 vCPU-hours.", "These runs were for 4 cuts of its faces together."]}}